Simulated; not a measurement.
{"formula": "MnNi2ZnN", "space_group": "P4/mmm", "property": "relaxed structure and formation energy", "method": {"name": "r²SCAN", "program": "dft", "known_error": "On magnetic metals in our tests, it missed measured formation enthalpies by 0.08 eV per atom and volumes by 2% on average. Its competing phases and elements may have used any of our builds. Put on one zero, their energies agreed within 0.13 meV per atom in nine of ten, but about one magnetic run in fifty ended in another state."}, "notes": ["A learned potential took the relaxation's first steps, and DFT finished it. No distortion of lower symmetry was looked for, except any that an order of spins or orbitals brings, so the crystal may be unstable against one.", "The hull is built from a list of measured and predicted phases of these elements, in the same method. Most of those were relaxed by a learned potential and then loosely by DFT, which in a few left the potential's cell as it was.", "In our tests the cohesive energies of 22 transition metals missed by 0.4 eV per atom on average, and a compound carries its elements' errors in proportion.", "The states at the Fermi level are averaged over about 0.1 eV.", "Our list of phases has no other structure of this formula, so none was compared.", "r²SCAN can give a metal moments that are too large, or that the real one lacks, and can choose the wrong order."], "structure": {"cell": {"a": 3.798, "c": 3.797}, "sites": [["Mn", "1a", 0, 0, 0], ["Ni", "2e", 0, 0.5, 0.5], ["Zn", "1c", 0.5, 0.5, 0], ["N", "1b", 0, 0, 0.5]], "relaxed_in": "r²SCAN", "before_relaxation": {"source": "a calculated one from the Alexandria database", "space_group": "P4/mmm", "cell": {"a": 3.818, "c": 3.764}, "sites": [["Mn", "1a", 0, 0, 0], ["Ni", "2e", 0, 0.5, 0.5], ["Zn", "1c", 0.5, 0.5, 0], ["N", "1b", 0, 0, 0.5]]}}, "values": {"formation_energy_eV_per_atom": -0.261, "energy_above_hull_meV_per_atom": 82, "cohesive_energy_eV_per_atom": 4.02, "band_gap_eV": 0.0, "states_at_fermi_level_per_eV_per_atom": 0.44, "unenhanced_sommerfeld_coefficient_mJ_per_K2_per_mol_of_atoms": 1.05, "density_g_per_cm3": 7.63, "volume_Å3_per_atom": 10.96, "magnetic_order": "antiferromagnetic", "kind_of_order_is_decided_in_this_method": true, "net_moment_μB_per_formula_unit": 0.0, "dimensions_of_bonding": 3, "is_polar": false, "nearest_neighbours_Å": {"Mn–N": 1.9, "Ni–N": 1.9, "Ni–Zn": 2.69}, "neighbours": {"Mn": "2 N at 1.90 Å (180° apart), 8 Ni at 2.69 Å and 4 Zn at 2.69 Å", "Ni": "2 N at 1.90 Å (180° apart), 4 Mn at 2.69 Å, 4 Zn at 2.69 Å and 4 Ni at 2.69 Å", "Zn": "8 Ni at 2.69 Å and 4 Mn at 2.69 Å [cuboctahedron]", "N": "2 Mn at 1.90 Å and 4 Ni at 1.90 Å [NMn₂Ni₄ octahedron]"}, "shortest_distances_of_other_pairs_Å": {"Mn–Mn": 3.8, "Zn–Zn": 3.8}, "lowest_mixture_of_other_formulas": [{"formula": "MnN", "space_group": "Fm-3m", "share_of_atoms": 0.343, "formation_energy_eV_per_atom": -0.587, "structure_is_from": "the Materials Project"}, {"formula": "NiZn", "space_group": "P4/mmm", "share_of_atoms": 0.286, "formation_energy_eV_per_atom": -0.254, "structure_is_from": "the Materials Project"}, {"formula": "Ni6Zn2N", "space_group": "Fm-3m", "share_of_atoms": 0.257, "formation_energy_eV_per_atom": -0.179, "structure_is_from": "Alexandria"}, {"formula": "MnNi3", "space_group": "Pm-3m", "share_of_atoms": 0.114, "formation_energy_eV_per_atom": -0.203, "structure_is_from": "the Materials Project"}], "energy_above_that_mixture_meV_per_atom": 82}, "notes_on_the_results": {"notes": ["The formation energy is relative to antiferromagnetic δ-Mn (lower in r²SCAN than its usual form), ferromagnetic fcc Ni, hcp Zn and N₂ molecules."]}, "run_times": {"relaxation_and_ground_state": ["The learned potential PET-OMat, first guess at the structure, which DFT may not use (5 atoms): 8 s on 4 vCPUs (AMD EPYC).", "r²SCAN single point, 11 runs (spin-polarised): from 9 s (5 atoms, 768 k-points, light settings) to 30 s (10 atoms, 784 k-points) on 4 vCPUs (AMD EPYC), summing to 2.8 min.", "r²SCAN single point, 2 runs (20 atoms, 192 k-points, spin-polarised, light settings): 15 to 17 s each on 16 vCPUs (AMD EPYC).", "r²SCAN relaxation (5 atoms, 686 k-points, spin-polarised, 6 steps): 21 s on 4 vCPUs (AMD EPYC).", "r²SCAN relaxation, 3 runs (10 atoms, spin-polarised, 5 steps): from 10 s (384 k-points) to 11 s (7×7×7 k-mesh) on 16 vCPUs (AMD EPYC), summing to 32 s.", "r²SCAN single point with band energies (10 atoms, 784 k-points, bands at 175 k-points, spin-polarised): 15 s on 16 vCPUs (AMD EPYC).", "Together these used 34 vCPU-minutes."]}}